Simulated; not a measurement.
{"formula": "La2RhPt3Ge4", "space_group": "P-4m2", "property": "magnetic ground state among collinear orders", "method": {"name": "r²SCAN", "program": "dft", "known_error": "On metals with no moment on V to Ni or in an f shell in our tests, it told rightly whether a magnet has a net moment or is an antiferromagnet in 4 of 7, gave moments to 7 of 18 that have no magnetic order, and made weak magnets' moments several times too large. Its competing phases and elements may have used any of our builds. Put on one zero, their energies agreed within 0.13 meV per atom in nine of ten, but about one magnetic run in fifty ended in another state."}, "notes": ["The moments are spins alone, and a site's is that within a sphere whose radius is about 0.4 of its atom's shortest bond.", "A label such as Pt1 counts that element's sites, in the structure's order.", "The values with spin–orbit coupling rest on a further run, with no atom moved and the spins started along c. All the others leave it out.", "The polarisation is averaged over about 0.1 eV.", "The magnetic orders were compared without spin–orbit coupling, which is strong on Rh, and can change which is lowest."], "caution": "Some of these results are doubtful; see the notes after them.", "structure": {"cell": {"a": 4.349, "c": 10.163}, "sites": [["La", "2g", 0, 0.5, 0.2549], ["Rh", "1a", 0, 0, 0], ["Pt", "1b", 0.5, 0.5, 0], ["Pt", "2g", 0, 0.5, 0.6252], ["Ge", "1c", 0.5, 0.5, 0.5], ["Ge", "1d", 0, 0, 0.5], ["Ge", "2g", 0, 0.5, 0.872]], "relaxed_in": "r²SCAN", "starting_structure": "a calculated one from the Alexandria database"}, "values": {"magnetic_order": "ferromagnetic", "kind_of_order_is_decided_in_this_method": false, "net_moment_μB_per_formula_unit": 0.57, "magnetisation_T": 0.035, "site_moments_μB": {"Rh": 0.35, "Pt1": 0.14}, "spin_polarisation_at_fermi_level_percent": 8, "with_spin_orbit": {"sizes_of_spin_moments_μB": {"Rh": 0.1, "Pt": 0.01}, "net_spin_moment_μB_per_formula_unit": 0.15}, "without_it_on_the_same_k_points": {"sizes_of_spin_moments_μB": {"Rh": 0.37, "Pt": {"from": 0.0, "to": 0.16}}, "net_spin_moment_μB_per_formula_unit": 0.61}, "list_of_orders": [{"order": "parallel spins", "energy_meV_per_magnetic_atom": 0}, {"order": "spins opposed in none of the Rh–Rh pairs at 4.35 Å and all at 10.16 Å", "energy_meV_per_magnetic_atom": 0.3}, {"order": "no moments", "energy_meV_per_magnetic_atom": 6.8}, {"order": "spins opposed in all of the Rh–Rh pairs at 4.35 Å and half at 10.16 Å", "energy_meV_per_magnetic_atom": 7.9}]}, "ground_state": {"method": "r²SCAN", "program": "dft", "energy_above_hull_meV_per_atom": 13}, "notes_on_the_results": {"notes": ["By their coarse meshes of k-points, the list's energies can be several meV off.", "The magnetic order is undecided, since the lowest states are too close to rank with confidence. One of them has opposed spins and no net moment, and the values are for another. DFT often gives a metal weak moments that the real one lacks, so this one's may not be real.", "This is the lowest state found from eight collinear starts. The list's distances and energies, per Rh, are from rougher runs with fewer k-points, on the structure relaxed from parallel spins. With the full k-points, and relaxed only where that promised a gain, the best other state lies 0.4 meV per Rh higher. The list leaves out further states, from +8.8 up."]}}